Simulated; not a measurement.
{"material": "Cd₀.₂₅Zn₀.₇₅O/Mg₀.₁₈₇₅Zn₀.₈₁₂₅O on ZnO(0001)", "family": "junctions of wurtzite nitrides and oxides", "design": {"substrate": "ZnO", "face": "0001", "first": "Cd0.25Zn0.75O", "second": "Mg0.1875Zn0.8125O"}, "junction": "Cd₀.₂₅Zn₀.₇₅O/Mg₀.₁₈₇₅Zn₀.₈₁₂₅O on ZnO(0001)", "substrate": "ZnO", "face": "0001", "method": "VASP. Each layer is strained to the substrate's lattice and relaxed in r²SCAN+rVV10. Its band edges are HSE06's, plus the shift that spin–orbit coupling gives the valence edge in r²SCAN. A superlattice of the two, relaxed in r²SCAN, lines them up. An alloy's conduction edge is the centre of its lowest unfolded valley.", "check_against_measurements": {"summary": "Against ten measured wurtzite junctions, all with GaN or ZnO as one side, changes in the barrier for holes were worse than predicting none. That comes from ScAlN on GaN, which missed a second-hand value (Jin et al., 2020, as quoted by Lonergan et al., 2026) by 0.79 eV. Our DFT code gives the same barrier within 0.01, and the cause is unchecked. Scandium was left out of these rules after that was seen. The other nine missed by 0.07 on average, where their measured barriers average only 0.11 and none is over 0.25, so they miss the bar too. Of four barriers for electrons, two came out at about half the measured value, and one at over twice it. Larger barriers are unchecked, and the gaps weren't scored.", "properties": {"barrier for electrons": {"bar": "missed, with only four measured junctions against the six needed, which were 0.18 eV off on barriers that average 0.33", "least_change_taken_as_resolved": "0.35 eV"}, "barrier for holes": {"bar": "missed, with an error in a change of 0.25 eV, or 0.09 without one junction with scandium, where predicting no change has 0.17 and the bar is half of that", "least_change_taken_as_resolved": "0.35 eV"}}, "failed": {"barrier for holes, counting one junction with scandium, which was then left out of the family": "an error in a change of 0.25 eV, against a bar of 0.09 and 0.17 for predicting no change"}}, "limits": "The atoms are at rest and the interfaces abrupt. Each layer is taken as coherent and uniform, whether or not it could be grown so. This method's gaps are mostly too small, by up to about 0.3 eV in cubic III–V compounds, 0.5 in cubic II–VI ones and 0.9 in ZnO, so it can close a narrow gap that is really open. On this polar face the layers' polarisation gives them fields. The barriers are the steps at the interfaces, without those. An alloy's small cell can split its top valence bands without any strain, which lifts its valence edge. The small cell also mixes the valleys, so the conduction edge can lie 0.3 eV above the cell's lowest level, and is then uncertain by about 0.1. The line-up is the mean over two cuts of the alloy's cell, of which the first is shown.", "definition": "A barrier is the step in energy that a carrier meets in passing from the first layer into the second, as the mean of the superlattice's two interfaces. For electrons it is the second layer's conduction edge less the first's, and for holes the first layer's valence edge less the second's.", "barriers_eV": {"HSE06": {"electrons": 0.791, "holes": 0.219}, "HSE06 with spin–orbit coupling": {"electrons": 0.791, "holes": 0.204}}, "alignment_as_calculated": "of type I, with both carriers in the first layer, though its smaller barrier is near enough to zero for the method's error to change the type", "fields_along_0001_in_the_superlattices_layers_MV_per_cm": [-4.6, 5.5], "first_layer": {"material": "Cd0.25Zn0.75O", "cell": "one special quasirandom structure of 32 atoms", "unstrained_a_by_Vegards_law_A": 3.32, "mean_strain_in_plane_percent": -2.77, "strain_along_growth_axis_percent": 2.78, "mean_tensile_stress_in_plane_GPa": -4.6, "mean_bond_lengths_A": {"Cd–O": 2.158, "Zn–O": 1.968}, "band_gap_eV": {"HSE06": 1.868, "HSE06 with spin–orbit coupling": 1.862}, "HSE06_valleys_above_conduction_edge_eV": {"Γ": [0.0], "U": [4.67, 4.73, 4.75], "M": [5.17, 5.16, 5.15], "K": [6.19]}, "r2SCAN_splitting_of_top_two_valence_bands_by_strain_and_the_cells_low_symmetry_eV": 0.034, "structure_before_relaxing": {"cell_A": [[6.456, 0.0, 0.0], [-3.228, 5.591, 0.0], [0.0, 0.0, 10.921]], "symbols": ["Cd", "O", "Zn", "O", "Zn", "O", "Zn", "O", "Zn", "O", "Cd", "O", "Zn", "O", "Zn", "O", "Zn", "O", "Zn", "O", "Cd", "O", "Zn", "O", "Zn", "O", "Zn", "O", "Cd", "O", "Zn", "O"], "positions_A": [[0.0, 1.864, 1.365], [0.0, 1.864, 3.413], [1.614, 0.932, 4.095], [1.614, 0.932, 0.683], [0.0, 1.864, 6.825], [0.0, 1.864, 8.873], [1.614, 0.932, 9.556], [1.614, 0.932, 6.143], [-1.614, 4.659, 1.365], [-1.614, 4.659, 3.413], [0.0, 3.727, 4.095], [0.0, 3.727, 0.683], [-1.614, 4.659, 6.825], [-1.614, 4.659, 8.873], [0.0, 3.727, 9.556], [0.0, 3.727, 6.143], [3.228, 1.864, 1.365], [3.228, 1.864, 3.413], [4.842, 0.932, 4.095], [4.842, 0.932, 0.683], [3.228, 1.864, 6.825], [3.228, 1.864, 8.873], [4.842, 0.932, 9.556], [4.842, 0.932, 6.143], [1.614, 4.659, 1.365], [1.614, 4.659, 3.413], [3.228, 3.727, 4.095], [3.228, 3.727, 0.683], [1.614, 4.659, 6.825], [1.614, 4.659, 8.873], [3.228, 3.727, 9.556], [3.228, 3.727, 6.143]]}, "structure_after_relaxing": {"cell_A": [[6.456, 0.0, 0.0], [-3.228, 5.591, 0.0], [0.0, 0.0, 11.036]], "symbols": ["Cd", "O", "Zn", "O", "Zn", "O", "Zn", "O", "Zn", "O", "Cd", "O", "Zn", "O", "Zn", "O", "Zn", "O", "Zn", "O", "Cd", "O", "Zn", "O", "Zn", "O", "Zn", "O", "Cd", "O", "Zn", "O"], "positions_A": [[0.018, 1.888, 1.454], [0.018, 1.8, 3.58], [1.626, 0.908, 4.174], [1.706, 0.879, 0.564], [0.011, 1.794, 6.942], [-0.031, 1.818, 8.947], [1.586, 0.902, 9.661], [1.546, 0.854, 6.146], [-1.613, 4.677, 1.332], [-1.684, 4.749, 3.277], [-0.015, 3.822, 4.318], [-0.032, 3.845, 0.544], [-1.642, 4.664, 6.962], [-1.681, 4.637, 8.941], [-0.057, 3.698, 9.621], [-0.055, 3.67, 6.464], [3.199, 1.84, 1.397], [3.203, 1.85, 3.39], [4.821, 0.924, 4.079], [4.733, 0.901, 0.644], [3.263, 1.902, 6.953], [3.213, 1.872, 9.112], [4.825, 0.938, 9.746], [4.957, 0.965, 6.023], [1.581, 4.661, 1.312], [1.677, 4.721, 3.278], [3.234, 3.751, 3.966], [3.222, 3.71, 0.735], [1.766, 4.668, 7.053], [1.62, 4.639, 9.196], [3.241, 3.711, 9.817], [3.394, 3.798, 5.918]]}}, "second_layer": {"material": "Mg0.1875Zn0.8125O", "cell": "one special quasirandom structure of 32 atoms", "unstrained_a_by_Vegards_law_A": 3.229, "mean_strain_in_plane_percent": -0.03, "strain_along_growth_axis_percent": -0.24, "mean_tensile_stress_in_plane_GPa": -0.6, "mean_bond_lengths_A": {"Mg–O": 1.957, "Zn–O": 1.97}, "band_gap_eV": {"HSE06": 2.879, "HSE06 with spin–orbit coupling": 2.857}, "HSE06_valleys_above_conduction_edge_eV": {"Γ": [0.0], "U": [4.62, 4.6, 4.62], "M": [5.2, 5.18, 5.2], "K": [6.39]}, "r2SCAN_splitting_of_top_two_valence_bands_by_strain_and_the_cells_low_symmetry_eV": 0.035, "structure_before_relaxing": {"cell_A": [[6.456, 0.0, 0.0], [-3.228, 5.591, 0.0], [0.0, 0.0, 10.424]], "symbols": ["Mg", "O", "Zn", "O", "Zn", "O", "Zn", "O", "Zn", "O", "Zn", "O", "Zn", "O", "Zn", "O", "Mg", "O", "Zn", "O", "Zn", "O", "Zn", "O", "Zn", "O", "Mg", "O", "Zn", "O", "Zn", "O"], "positions_A": [[0.0, 1.864, 1.303], [0.0, 1.864, 3.257], [1.614, 0.932, 3.909], [1.614, 0.932, 0.652], [0.0, 1.864, 6.515], [0.0, 1.864, 8.469], [1.614, 0.932, 9.121], [1.614, 0.932, 5.863], [-1.614, 4.659, 1.303], [-1.614, 4.659, 3.257], [0.0, 3.727, 3.909], [0.0, 3.727, 0.652], [-1.614, 4.659, 6.515], [-1.614, 4.659, 8.469], [0.0, 3.727, 9.121], [0.0, 3.727, 5.863], [3.228, 1.864, 1.303], [3.228, 1.864, 3.257], [4.842, 0.932, 3.909], [4.842, 0.932, 0.652], [3.228, 1.864, 6.515], [3.228, 1.864, 8.469], [4.842, 0.932, 9.121], [4.842, 0.932, 5.863], [1.614, 4.659, 1.303], [1.614, 4.659, 3.257], [3.228, 3.727, 3.909], [3.228, 3.727, 0.652], [1.614, 4.659, 6.515], [1.614, 4.659, 8.469], [3.228, 3.727, 9.121], [3.228, 3.727, 5.863]]}, "structure_after_relaxing": {"cell_A": [[6.456, 0.0, 0.0], [-3.228, 5.591, 0.0], [0.0, 0.0, 10.397]], "symbols": ["Mg", "O", "Zn", "O", "Zn", "O", "Zn", "O", "Zn", "O", "Zn", "O", "Zn", "O", "Zn", "O", "Mg", "O", "Zn", "O", "Zn", "O", "Zn", "O", "Zn", "O", "Mg", "O", "Zn", "O", "Zn", "O"], "positions_A": [[0.0, 1.86, 1.274], [-0.0, 1.865, 3.244], [1.625, 0.941, 3.885], [1.613, 0.946, 0.667], [0.0, 1.858, 6.488], [0.0, 1.858, 8.468], [1.613, 0.917, 9.091], [1.617, 0.929, 5.864], [-1.607, 4.677, 1.285], [-1.62, 4.662, 3.267], [-0.0, 3.732, 3.881], [0.0, 3.722, 0.667], [-1.619, 4.651, 6.484], [-1.616, 4.65, 8.459], [-0.0, 3.727, 9.089], [0.0, 3.722, 5.862], [3.228, 1.856, 1.27], [3.228, 1.88, 3.237], [4.831, 0.941, 3.885], [4.843, 0.946, 0.667], [3.228, 1.868, 6.499], [3.228, 1.861, 8.476], [4.843, 0.917, 9.091], [4.839, 0.929, 5.864], [1.608, 4.677, 1.285], [1.62, 4.662, 3.267], [3.228, 3.728, 3.875], [3.228, 3.724, 0.683], [1.619, 4.651, 6.484], [1.616, 4.65, 8.459], [3.228, 3.73, 9.103], [3.228, 3.721, 5.84]]}}, "superlattice_before_relaxing": {"cell_A": [[6.456, 0.0, 0.0], [-3.228, 5.591, 0.0], [0.0, 0.0, 32.15]], "symbols": ["Cd", "O", "Zn", "O", "Zn", "O", "Zn", "O", "Zn", "O", "Cd", "O", "Zn", "O", "Zn", "O", "Zn", "O", "Zn", "O", "Cd", "O", "Zn", "O", "Zn", "O", "Zn", "O", "Cd", "O", "Zn", "O", "Cd", "O", "Zn", "O", "Zn", "O", "Cd", "O", "Zn", "O", "Zn", "O", "Zn", "O", "Zn", "O", "Mg", "O", "Zn", "O", "Zn", "O", "Zn", "O", "Zn", "O", "Zn", "O", "Zn", "O", "Zn", "O", "Mg", "O", "Zn", "O", "Zn", "O", "Zn", "O", "Zn", "O", "Mg", "O", "Zn", "O", "Zn", "O", "Mg", "O", "Zn", "O", "Zn", "O", "Zn", "O", "Mg", "O", "Zn", "O", "Zn", "O", "Mg", "O"], "positions_A": [[0.018, 1.888, 1.454], [0.018, 1.8, 3.58], [1.626, 0.908, 4.174], [1.706, 0.879, 0.564], [0.011, 1.794, 6.942], [-0.031, 1.818, 8.947], [1.586, 0.902, 9.661], [1.546, 0.854, 6.146], [-1.613, 4.677, 1.332], [-1.684, 4.749, 3.277], [-0.015, 3.822, 4.318], [-0.032, 3.845, 0.544], [-1.642, 4.664, 6.962], [-1.681, 4.637, 8.941], [-0.057, 3.698, 9.621], [-0.055, 3.67, 6.464], [3.199, 1.84, 1.397], [3.203, 1.85, 3.39], [4.821, 0.924, 4.079], [4.733, 0.901, 0.644], [3.263, 1.902, 6.953], [3.213, 1.872, 9.112], [4.825, 0.938, 9.746], [4.957, 0.965, 6.023], [1.581, 4.661, 1.312], [1.677, 4.721, 3.278], [3.234, 3.751, 3.966], [3.222, 3.71, 0.735], [1.766, 4.668, 7.053], [1.62, 4.639, 9.196], [3.241, 3.711, 9.817], [3.394, 3.798, 5.918], [0.018, 1.888, 12.49], [0.018, 1.8, 14.616], [1.626, 0.908, 15.21], [1.706, 0.879, 11.6], [-1.613, 4.677, 12.369], [-1.684, 4.749, 14.313], [-0.015, 3.822, 15.354], [-0.032, 3.845, 11.58], [3.199, 1.84, 12.433], [3.203, 1.85, 14.426], [4.821, 0.924, 15.115], [4.733, 0.901, 11.68], [1.581, 4.661, 12.348], [1.677, 4.721, 14.314], [3.234, 3.751, 15.002], [3.222, 3.71, 11.771], [0.0, 1.86, 17.829], [-0.0, 1.865, 19.798], [1.625, 0.941, 20.44], [1.613, 0.946, 17.222], [0.0, 1.858, 23.043], [0.0, 1.858, 25.022], [1.613, 0.917, 25.645], [1.617, 0.929, 22.419], [-1.607, 4.677, 17.84], [-1.62, 4.662, 19.821], [-0.0, 3.732, 20.436], [0.0, 3.722, 17.222], [-1.619, 4.651, 23.038], [-1.616, 4.65, 25.013], [-0.0, 3.727, 25.643], [0.0, 3.722, 22.416], [3.228, 1.856, 17.824], [3.228, 1.88, 19.791], [4.831, 0.941, 20.44], [4.843, 0.946, 17.222], [3.228, 1.868, 23.053], [3.228, 1.861, 25.03], [4.843, 0.917, 25.645], [4.839, 0.929, 22.419], [1.608, 4.677, 17.84], [1.62, 4.662, 19.821], [3.228, 3.728, 20.43], [3.228, 3.724, 17.237], [1.619, 4.651, 23.038], [1.616, 4.65, 25.013], [3.228, 3.73, 25.658], [3.228, 3.721, 22.395], [0.0, 1.86, 28.226], [-0.0, 1.865, 30.195], [1.625, 0.941, 30.837], [1.613, 0.946, 27.619], [-1.607, 4.677, 28.237], [-1.62, 4.662, 30.219], [-0.0, 3.732, 30.833], [0.0, 3.722, 27.619], [3.228, 1.856, 28.222], [3.228, 1.88, 30.189], [4.831, 0.941, 30.837], [4.843, 0.946, 27.619], [1.608, 4.677, 28.237], [1.62, 4.662, 30.219], [3.228, 3.728, 30.827], [3.228, 3.724, 27.635]]}, "superlattice_after_relaxing": {"cell_A": [[6.456, 0.0, 0.0], [-3.228, 5.591, 0.0], [0.0, 0.0, 32.15]], "symbols": ["Cd", "O", "Zn", "O", "Zn", "O", "Zn", "O", "Zn", "O", "Cd", "O", "Zn", "O", "Zn", "O", "Zn", "O", "Zn", "O", "Cd", "O", "Zn", "O", "Zn", "O", "Zn", "O", "Cd", "O", "Zn", "O", "Cd", "O", "Zn", "O", "Zn", "O", "Cd", "O", "Zn", "O", "Zn", "O", "Zn", "O", "Zn", "O", "Mg", "O", "Zn", "O", "Zn", "O", "Zn", "O", "Zn", "O", "Zn", "O", "Zn", "O", "Zn", "O", "Mg", "O", "Zn", "O", "Zn", "O", "Zn", "O", "Zn", "O", "Mg", "O", "Zn", "O", "Zn", "O", "Mg", "O", "Zn", "O", "Zn", "O", "Zn", "O", "Mg", "O", "Zn", "O", "Zn", "O", "Mg", "O"], "positions_A": [[0.022, 1.907, 1.446], [0.039, 1.843, 3.593], [1.643, 0.947, 4.171], [1.746, 0.924, 0.623], [0.022, 1.823, 6.941], [-0.032, 1.831, 8.967], [1.581, 0.911, 9.666], [1.551, 0.877, 6.162], [-1.611, 4.71, 1.337], [-1.673, 4.785, 3.298], [0.004, 3.864, 4.312], [0.013, 3.896, 0.635], [-1.624, 4.689, 6.968], [-1.678, 4.647, 8.962], [-0.061, 3.705, 9.64], [-0.042, 3.696, 6.476], [3.235, 1.896, 1.418], [3.23, 1.889, 3.423], [4.85, 0.97, 4.094], [4.74, 0.924, 0.644], [3.268, 1.917, 6.957], [3.207, 1.875, 9.128], [4.824, 0.949, 9.745], [4.968, 0.986, 6.048], [1.634, 4.703, 1.352], [1.713, 4.765, 3.319], [3.259, 3.783, 3.994], [3.239, 3.745, 0.705], [1.773, 4.689, 7.067], [1.612, 4.647, 9.222], [3.24, 3.716, 9.804], [3.406, 3.82, 5.953], [-0.005, 1.868, 12.509], [-0.026, 1.77, 14.658], [1.62, 0.903, 15.176], [1.69, 0.877, 11.62], [-1.647, 4.67, 12.361], [-1.758, 4.738, 14.322], [-0.027, 3.837, 15.232], [-0.048, 3.833, 11.619], [3.188, 1.843, 12.43], [3.195, 1.852, 14.436], [4.78, 0.898, 15.157], [4.716, 0.899, 11.688], [1.581, 4.658, 12.329], [1.698, 4.729, 14.304], [3.197, 3.732, 15.079], [3.206, 3.7, 11.767], [-0.019, 1.779, 17.792], [-0.009, 1.805, 19.755], [1.623, 0.909, 20.426], [1.61, 0.889, 17.152], [-0.005, 1.842, 23.027], [0.002, 1.853, 24.997], [1.607, 0.91, 25.656], [1.615, 0.909, 22.391], [-1.669, 4.634, 17.844], [-1.651, 4.624, 19.806], [-0.007, 3.685, 20.378], [-0.016, 3.68, 17.381], [-1.615, 4.628, 23.025], [-1.607, 4.646, 24.992], [0.002, 3.717, 25.656], [-0.004, 3.699, 22.361], [3.211, 1.823, 17.77], [3.219, 1.859, 19.732], [4.816, 0.911, 20.427], [4.809, 0.891, 17.139], [3.222, 1.838, 23.068], [3.229, 1.849, 25.029], [4.852, 0.911, 25.654], [4.83, 0.91, 22.392], [1.635, 4.639, 17.838], [1.634, 4.628, 19.802], [3.218, 3.685, 20.448], [3.211, 3.681, 17.079], [1.605, 4.629, 23.026], [1.611, 4.646, 24.992], [3.23, 3.728, 25.642], [3.223, 3.692, 22.393], [0.005, 1.863, 28.255], [0.006, 1.886, 30.216], [1.652, 0.957, 30.826], [1.614, 0.952, 27.62], [-1.609, 4.674, 28.245], [-1.632, 4.672, 30.211], [0.007, 3.769, 30.831], [0.008, 3.719, 27.621], [3.236, 1.863, 28.216], [3.24, 1.918, 30.164], [4.821, 0.955, 30.841], [4.855, 0.951, 27.618], [1.626, 4.675, 28.246], [1.646, 4.673, 30.212], [3.235, 3.739, 30.882], [3.236, 3.723, 27.603]]}, "run_times": ["r²SCAN+rVV10 relaxation of a strained layer in VASP, 2 runs (32 atoms): 894 to 2,916 s each on 16 vCPUs (AMD EPYC).", "r²SCAN and HSE06 levels of a strained layer in VASP, 2 runs (32 atoms): 2,107 to 6,609 s each on 16 vCPUs (AMD EPYC).", "r²SCAN levels of a strained layer, without and with spin–orbit coupling, in VASP, 2 runs (32 atoms): 1,004 to 1,040 s each on 16 vCPUs (AMD EPYC, Intel Xeon).", "r²SCAN relaxation of the superlattice in VASP, 2 runs (96 atoms): 2,819 to 3,294 s each on 60 vCPUs (AMD EPYC)."]}